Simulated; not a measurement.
{"formula": "Na3B3O5(OH)2", "space_group": "Pnma", "property": "effective masses", "method": {"name": "r²SCAN without spin–orbit coupling or phonons, as the bare bands' conductivity masses, averaged over each edge's carriers at 300 K", "program": "The DFT code and BoltzTraP2 26.3.1", "known_error": "We have no test on bands as narrow as its holes', whose masses depend strongly on the functional, and whose real carriers often hop as small polarons, while in our tests the electrons' masses of 12 semiconductors were 8% off HSE06's."}, "notes": ["A carrier's mass is the harmonic mean over directions.", "The distance to the next band is the least at one k-point, among the states within 0.1 eV of the edge.", "Values are capped at 50 mₑ. A heavier mass is only rough, and the interpolation's noise can make it far too light.", "Coordinates of k are in the reciprocal axes of the conventional cell.", "The remaining notes are on the crystal's structure and ground state.", "The gap in r²SCAN is typically 20 to 30% too narrow, by our tests."], "values": {"electron_mass_mₑ": 0.58, "electron_masses_by_direction_mₑ": {"along b": 0.45, "along a": 0.62, "along c": 0.71}, "electron_density_of_states_mass_mₑ": 0.58, "effective_density_of_conduction_states_at_300_K_per_cm3": 1.1e+19, "conduction_bottom_at": "Γ", "distance_to_the_next_conduction_band_eV": 0.88, "hole_mass_mₑ": 10, "hole_masses_by_direction_mₑ": {"along a": 4.7, "along c": 14, "along b": "over 50"}, "hole_density_of_states_mass_mₑ": 14, "effective_density_of_valence_states_at_300_K_per_cm3": 1.3e+21, "valence_top_at": "zone-boundary point k = (0, 0.5, 0.5)", "distance_to_the_next_valence_band_eV": 0.0}, "structure": {"cell": {"a": 8.862, "b": 7.11, "c": 9.53}, "sites": [["Na", "4c", 0.0368, 0.25, 0.1696], ["Na", "8d", 0.2285, 0.5022, 0.8031], ["H", "8d", 0.0844, 0.6208, 0.1081], ["B", "4c", 0.1773, 0.25, 0.5196], ["B", "4c", 0.4047, 0.25, 0.0426], ["B", "4c", 0.4857, 0.25, 0.7845], ["O", "4c", 0.061, 0.25, 0.4201], ["O", "4c", 0.1395, 0.25, 0.6597], ["O", "4c", 0.3008, 0.25, 0.1421], ["O", "4c", 0.3211, 0.25, 0.4755], ["O", "4c", 0.3733, 0.25, 0.8994], ["O", "8d", 0.0338, 0.5806, 0.195]], "relaxed_in": "r²SCAN", "starting_structure": "a measured one from the Crystallography Open Database"}, "ground_state": {"method": "r²SCAN", "program": "dft", "energy_above_hull_meV_per_atom": 0, "magnetic_order": "none"}, "notes_on_the_results": {"notes": ["Holes, whose edge lies at the zone-boundary point k = (0, 0.5, 0.5): 4.65 mₑ along a, 13.7 along c and 230 along b, with a harmonic mean of 10.3. Their density-of-states mass, with all bands and valleys, is 14.2 mₑ. Two bands meet at the edge, to within 5 meV."]}, "run_times": {"this_property": ["r²SCAN single point with band energies, 5 runs (60 atoms, 16 k-points): from 12 s (bands at 26 k-points) to 1.9 min (bands at 320 k-points) on 16 vCPUs (AMD EPYC), summing to 5.2 min.", "r²SCAN single point with band energies (60 atoms, 16 k-points, bands at 1 k-point): 20 s on 4 vCPUs (AMD EPYC).", "BoltzTraP2, band interpolation and Boltzmann transport (60 atoms, 8 bands, 364 irreducible k-points): 3 s on 4 vCPUs (AMD EPYC).", "Together these used 85 vCPU-minutes."]}}